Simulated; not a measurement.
{"formula": "Fe2CoGe", "space_group": "F-43m", "property": "dilute substitutional solute", "of": {"solute": "Ti"}, "method": {"name": "r²SCAN supercell, relaxed in a fixed cell and corrected for its strain", "program": "dft", "known_error": "In pure non-magnetic metals, plain r²SCAN missed 22 measured heats of solution by 0.13 eV on average and up to 0.5, 32 changes of volume by 0.6 Å³ and up to 3.8, with transition metals' the worst, and 18 bindings with a vacancy by 0.07 eV and up to 0.2, and all three heats at saturation were 0.3 to 0.7 eV too high; no compound was checked; no magnet was checked in this functional."}, "notes": ["One atom of Ti took the place of one of Fe or Ge or Co in a ferromagnetic supercell of 64 atoms that repeats every 9.9 Å, and the atoms were relaxed in the fixed cell. Each of four unlike sites was calculated.", "An element's sites are numbered in the order in which the structure lists them.", "The remaining notes are on the crystal's structure and ground state.", "r²SCAN puts the magnetic metals Cr, Fe and Co too low in energy beside many of their compounds, so one that has been made can seem unstable, most of all where that element is among its competing phases.", "r²SCAN can give a metal moments that are too large, or that the real one lacks, and can choose the wrong order."], "values": {"replaces": "Fe", "site": ["Fe", "4c", 0.25, 0.25, 0.25], "heat_of_solution_from_its_element_eV": -0.81, "chemical_potential_of_the_replaced_atom_for_that_heat_from_its_element_eV": -0.1, "heat_of_solution_at_saturation_eV": 0.62, "change_of_volume_Å3_per_solute_atom": 1.4, "solute_moment_μB": -0.5}, "structure": {"cell": {"a": 5.692}, "sites": [["Fe", "4a", 0, 0, 0], ["Fe", "4c", 0.25, 0.25, 0.25], ["Co", "4b", 0.5, 0.5, 0.5], ["Ge", "4d", 0.75, 0.75, 0.75]], "relaxed_in": "r²SCAN", "starting_structure": "a calculated one from the Materials Cloud three-dimensional crystals database, as copied in the data set Massive Atomic Diversity"}, "ground_state": {"method": "r²SCAN", "program": "dft", "energy_above_hull_meV_per_atom": 47, "magnetic_order": "ferromagnetic"}, "notes_on_the_results": {"notes": ["Its heat of solution on Fe2 is −0.81 eV, counted from ω-Ti (space group P6/mmm, lower in r²SCAN than its usual form), so dissolving it gives off heat. By these energies the host lies above a mixture of other phases, and so can't grow in equilibrium. The conditions that those would set stand in for its growth, and of them the one that favours the solute most is taken, with a chemical potential, counted from the element at 0 K, of −0.10 eV for Fe, in equilibrium with elemental Ge and solid Fe₃Ge from the Materials Project. The heat would be −0.59 eV on Ge, −0.50 eV on Co and −0.35 eV on Fe1, in the growth that favours each. At saturation the heat on Fe2 is 0.62 eV, with chemical potentials, counted from the elements at 0 K, of −1.42 eV for Ti and −0.09 eV for Fe, in equilibrium with solid Fe₃Ge from the Materials Project, solid Co₂FeGe from the Materials Project, solid Fe₉Co₇ from the Materials Project and solid TiFeGe from our own calculations. That heat depends on how stable solid TiFeGe really is, for which only a predicted structure was used. The higher the heat at saturation, the less dissolves. The host lies 47 meV per atom above its competing phases of other formulas, and is taken as level with them for the chemical potentials, which is a convention: setting them by the host and some of those phases could move a heat by many times that much.", "With the Ti on Fe2, relaxing moves the nearest atoms: 4 Fe by 0.02 Å outwards; 4 Co by 0.03 Å outwards; 6 Ge by 0.01 Å inwards. The Ti stays on the site, and as nearest neighbours has 4 Fe at 2.49 Å, 4 Co at 2.49 Å and 6 Ge at 2.84 Å. By the cell's stress and the host's bulk modulus, each atom of Ti would swell the crystal by 1.4 Å³, or 12% of a mean atom's volume. The Ti has a moment of 0.54 μB, against the host's. It changes the crystal's net moment by −6.12 μB.", "On Ge the Ti would change the volume by +2.8 Å³, has a moment of 0.67 μB against the host's, and has 10 Fe at 2.47 to 2.85 Å and 4 Co at 2.48 Å. On Co it would change the volume by +6.0 Å³, has a moment of 0.68 μB against the host's, and has 10 Fe at 2.52 to 2.80 Å and 4 Ge at 2.58 Å. On Fe1 it would change the volume by +5.9 Å³, has a moment of 0.54 μB against the host's, and has 4 Fe at 2.53 Å, 4 Ge at 2.58 Å and 6 Co at 2.80 Å.", "No site between the atoms was calculated. Each cell was relaxed again after the Ti had been pushed 0.3 Å off its place, so that no symmetry could hold it. That gained no more than 0.02 eV. A lower form may still have been missed. Zero-point motion and the entropy of vibrations are left out."]}, "run_times": {"this_property": ["Choice of a supercell: 3 s on 16 vCPUs (AMD EPYC).", "r²SCAN single point (4 atoms, 3,456 k-points, spin-polarised): 16 s on 4 vCPUs (AMD EPYC).", "r²SCAN single point, 2 runs (4 atoms, 3,456 k-points, spin-polarised): 17 s each on 4 vCPUs (AMD EPYC).", "r²SCAN single point, 12 runs (64 atoms, spin-polarised): from 37 s (3×3×3 k-mesh) to 2.5 min (6×6×6 k-mesh) on 16 vCPUs (AMD EPYC), summing to 15 min.", "r²SCAN relaxation in a fixed cell, 12 runs (64 atoms, 3×3×3 k-mesh, spin-polarised): from 44 s (3 steps) to 5.5 min (5 steps) on 16 vCPUs (AMD EPYC), summing to 27 min.", "Together these used 11 vCPU-hours.", "Its runs, timed or not, include those on the perfect crystal, but not any shared ones behind its elements' energies and its competing phases."]}}